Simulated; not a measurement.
{"material": "amorphous C₃₈H₃₁Si₃₁ at 2.325 g/cm³", "nominal_atomic_percent": {"C": 38.0, "H": 31.0, "Si": 31.0}, "how_its_cells_were_made": "Learned potentials (NEPs) cooled 6 melts of about 129 atoms (starting temperature 3400 to 3900 K) at 7.8 to 34 K/ps, at the stated density. Of several coolings of each, the amorphous one of lowest energy was annealed by the learned potential PET-MAD. The amorphous ones were 6 from the NEP fitted to PBEsol. VASP, in r²SCAN+rVV10 without spin, then relaxed each glass's atoms at 0 K. Springs hindered gas molecules from forming while it was hot. The density is an input. So fast a quench leaves far more dangling bonds than a real film has, and the composition may really crystallise or unmix.", "cell": "Number 4 of 6. One cell's values scatter about the glass's.", "atoms_in_the_cell": {"C": 49, "H": 40, "Si": 40}, "structure": {"method": "A learned potential's quench, last relaxed in r²SCAN+rVV10 by our DFT code.", "cubic_cell_side_angstrom": 10.776, "positions_angstrom": {"C": [[2.52, 8.02, 7.14], [5.03, 7.37, 6.93], [8.8, 5.67, 0.04], [3.6, 0.56, 3.55], [7.08, 9.84, 0.82], [9.33, 10.38, 4.25], [0.51, 5.86, 7.46], [0.41, 7.77, 5.06], [0.93, 6.19, 10.58], [7.41, 7.44, 9.66], [1.35, 6.58, 2.64], [0.68, 2.61, 0.68], [6.42, 4.7, 2.28], [1.12, 9.73, 2.73], [2.6, 1.09, 8.28], [3.89, 9.05, 1.46], [7.41, 2.34, 0.27], [7.04, 1.51, 2.82], [1.07, 10.48, 10.03], [0.83, 1.81, 3.76], [8.45, 6.02, 4.4], [7.39, 6.18, 10.54], [3.37, 8.37, 4.32], [1.48, 10.54, 5.76], [9.05, 2.79, 4.37], [9.72, 0.61, 1.38], [8.92, 4.14, 7.26], [10.54, 6.54, 2.52], [3.67, 2.53, 5.78], [2.88, 3.54, 2.77], [3.24, 1.05, 0.72], [4.1, 9.42, 9.57], [7.14, 0.92, 5.79], [1.74, 7.36, 9.93], [6.27, 7.45, 2.49], [4.39, 6.37, 0.32], [2.71, 5.55, 5.28], [5.58, 1.59, 8.56], [9.19, 3.34, 2.85], [4.8, 0.95, 0.88], [0.37, 4.72, 4.43], [1.02, 3.01, 6.59], [5.91, 9.87, 3.61], [9.92, 8.57, 0.28], [9.02, 9.17, 3.25], [10.49, 8.94, 7.93], [3.3, 5.03, 7.97], [6.24, 4.66, 6.43], [4.52, 10.3, 6.44]], "H": [[7.73, 0.79, 6.7], [9.22, 5.37, 9.85], [0.53, 5.55, 9.79], [3.71, 5.96, 1.09], [9.72, 8.19, 7.74], [4.64, 2.79, 5.34], [8.08, 2.7, 10.26], [5.75, 4.42, 5.49], [5.67, 6.04, 4.59], [6.51, 1.8, 5.9], [6.26, 2.35, 8.13], [6.93, 5.38, 9.94], [1.55, 5.51, 0.39], [1.84, 6.74, 1.69], [6.43, 3.7, 6.93], [8.4, 4.35, 8.21], [9.96, 9.9, 7.91], [5.01, 3.48, 10.45], [8.3, 3.39, 4.89], [3.33, 4.42, 8.88], [9.82, 1.49, 9.49], [10.42, 6.47, 7.7], [8.08, 6.69, 6.97], [8.32, 9.96, 9.24], [3.93, 3.86, 2.7], [5.43, 4.3, 2.55], [4.3, 5.66, 10.27], [6.02, 7.55, 6.51], [9.19, 10.01, 5.28], [0.07, 3.65, 9.1], [6.17, 0.66, 8.49], [8.78, 4.74, 0.61], [7.02, 9.05, 5.97], [0.32, 3.54, 0.22], [3.02, 3.75, 0.05], [8.57, 3.14, 6.98], [5.78, 5.48, 8.87], [6.4, 7.71, 9.34], [10.62, 0.89, 7.58], [7.95, 7.22, 8.73]], "Si": [[9.74, 5.06, 3.36], [7.23, 9.05, 2.57], [8.17, 1.14, 4.27], [5.08, 5.63, 7.59], [6.76, 6.05, 3.59], [2.09, 6.57, 8.22], [4.13, 8.88, 7.68], [10.15, 6.77, 0.73], [10.74, 4.09, 7.69], [0.09, 3.02, 4.96], [2.73, 4.02, 6.44], [0.97, 8.87, 6.52], [6.1, 6.21, 1.11], [3.53, 7.2, 5.75], [5.64, 2.14, 10.42], [3.26, 10.18, 5.05], [9.66, 7.53, 3.95], [4.75, 8.5, 3.02], [5.36, 0.69, 2.79], [1.64, 8.13, 3.63], [8.2, 8.98, 10.37], [0.45, 8.8, 9.68], [10.22, 9.63, 1.82], [7.46, 3.17, 2.02], [0.46, 0.05, 4.19], [2.49, 2.77, 1.02], [7.85, 0.77, 1.2], [10.53, 2.16, 2.22], [10.72, 1.1, 10.61], [6.14, 10.15, 5.47], [2.0, 5.05, 3.58], [5.19, 9.95, 0.35], [0.87, 6.03, 5.63], [3.43, 7.99, 10.71], [2.81, 0.19, 9.86], [2.72, 2.11, 4.0], [7.99, 5.43, 6.2], [4.14, 1.2, 7.25], [1.21, 1.2, 7.1], [2.76, 10.47, 2.05]]}}, "density": {"method": "It's an input.", "g_per_cm3": 2.33}, "pressure": {"method": "The static pressure at that density, in r²SCAN+rVV10 by our DFT code.", "known_error": "It was within 1.5 GPa of VASP's in 19 films. It depends on the quench, and isn't a prediction of a deposited film's stress.", "gpa": -1.5}, "thermal_conductivity": {"method": "Calculated by the harmonic theory of Allen and Feldman, in r²SCAN+rVV10 without spin, by our plane-wave PAW DFT code. That relaxed the cell's atoms again at its volume, to 0.003 eV/Å, and found its force constants by perturbation theory, at 500 eV and the k-point (¼, ¼, ¼). They were interpolated to 4×4×4 wavevectors. The long-ranged forces of the Born charges are left out in this cell, where the filled and empty levels at that k-point, which may be a defect's, lie within 0.5 eV, and the levels there are smeared by 0.05 eV. A mode's diffusivity sums its couplings to the others by the heat flux, and we gave that sum's delta function a Gaussian's standard deviation of 1.8 meV, which is four spacings of the lower half of the modes. The modes have Bose–Einstein statistics, and the structure is frozen at every temperature. Anharmonicity, the long free paths of sound waves, any electrons' heat and a film's interfaces are left out.", "known_error": "It failed its check, and can read far too low. For 17 films of silicon nitride, silicon and carbon at room temperature, it gave a median 0.7 of the measured value, and 0.4 to 1.0 for eight in ten. It told them apart no better than one constant does. Hydrogenated silicon came out at a third of the measured value, and a bulk diamond-like carbon at under a tenth. Three carbon films read 0.8 to 1.5 at room temperature, and 0.4 to 0.9 at 100 K.", "cautions": ["Some of these results are doubtful; see the notes after them."], "at_300_k_w_per_m_k": 0.939, "along_x_y_and_z_at_300_k_w_per_m_k": [1.02, 0.994, 0.801], "by_temperature_w_per_m_k": {"100 K": 0.372, "150 K": 0.584, "200 K": 0.742, "250 K": 0.856, "300 K": 0.939, "400 K": 1.05, "500 K": 1.11, "600 K": 1.15}, "notes_on_the_results": {"cautions": ["In this cell, halving or doubling the Gaussian changes the value at 100 K by 17%."]}}, "run_times": ["r²SCAN+rVV10 relaxation, perturbation theory and Allen–Feldman sums in our DFT code (129 atoms): 652 s on 16 vCPUs (AMD EPYC)."]}